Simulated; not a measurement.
{"material": "amorphous SiO₂/largely crystalline HfO₂ with an oxide layer of 75% C and 25% Ag", "family": "dipole layers between amorphous silica and largely crystalline hafnia", "design": {"dopant": "C", "codopant": "Ag", "share": 25}, "added_cations_1e14_per_cm2": {"Ag": 1.81, "C": 5.44}, "method": "Learned potentials made this structure. NEP89 quenched the two films, and PET-MAD relaxed them, and then, with every mass set to 25 u, melted the middle of the stack at 5000 K, held it at 3200 K for 4.5 ps, cooled it to 1400 K in 9 ps and then to 100 K, and relaxed it. r²SCAN at 500 eV (PAW, Γ point, dipole correction) then relaxed it for up to 12 steps, towards 0.12 eV/Å. Atoms tagged 0 stayed where the potentials put them, and those tagged 2 moved as one body. The undoped stacks' and crystalline oxides' values were calculated beforehand in the DFT code, with the same PAW files. A threshold shift is the vacuum step of a blank, which is the same stack with a layer of HfO₂, less this stack's. In trials with C alone, no chain of bonds joined the silica to the hafnia in 12 of 16 cells. The shift of such a cell is that of two separate faces with the oxide between them, and not of a bonded gate stack. About half of the carbon was free CO₂.", "check_against_measurements": "This method missed its check: for six elements, differences between mean shifts were 0.32 V off, where 0.25 was allowed and predicting no change gives 0.44. That supports a large change's direction, and not its size. The other quantities are unchecked. No measured shift was compared for Ag. No measured shift was compared for C.", "limits": "There is no silicon channel, gate metal or fixed charge, and the layer was put at the interface by hand. The potentials have no explicit long-range electrostatics. PET-MAD's energies favour large dipoles more than r²SCAN's do, so it probably exaggerates differences between layers. The slab's free faces can set its gap. The melt's height is fixed by an assumed volume for each oxide, which the added thickness mostly repeats.", "note": "This is one small glass. Its step scatters from glass to glass by 0.6 to 1.2 V, depending on the layer, so only the mean of many is a prediction. A state's shares are as the DFT code divides it among the atoms, and another division would give other shares.", "zero_of_the_shifts": "The blank only adds HfO₂ to HfO₂, which should shift nothing, yet its vacuum step lies 0.26 ± 0.05 V from that of the stack with no layer, for an unknown cause. So the zero of these shifts is unsure by about that much, and those from the blank were mostly more negative than the measured ones.", "threshold_shift_of_all_cells_V": {"mean": -0.97, "standard_error": 0.121, "cells": 117, "mean_from_the_stack_with_no_layer": -0.696}, "r2SCAN": {"vacuum_step_hafnia_less_silica_eV": -1.962, "slab_gap_eV": 3.172, "highest_filled_state_shares": {"Si": 0.02, "O": 0.3, "Hf": 0.0, "C": 0.0, "Ag": 0.68}, "lowest_empty_state_shares": {"Si": 0.05, "O": 0.41, "Hf": 0.02, "C": 0.02, "Ag": 0.5}, "threshold_shift_V": -0.44, "largest_force_left_eV_per_angstrom": 2.555, "dopants": {"Ag": {"effective_coordination_number": 2.27, "oxygen_bond_angstrom": 2.263, "share_of_its_oxygens_on_Si": 0.75, "share_of_its_oxygens_on_Hf": 0.25}, "C": {"effective_coordination_number": 2.31, "oxygen_bond_angstrom": 1.21, "share_of_its_oxygens_on_Si": 0.0, "share_of_its_oxygens_on_Hf": 0.5}}, "Si_O_Si_bridges": 47, "oxygens_on_one_Si": 2, "O_O_bonds": 0}, "structure_from_the_learned_potentials": {"cell_angstrom": [10.5, 10.5, 30.0], "elements": "Si O O O O O Si Si Si O O Si O O O O Si O Si O O Si Si O O O Si O O Si O O Si Si O Si O Si O O Si Si Si O O O O O Si O O O O O O O O O Si O O O Si O Si O Si O O O Si O Hf Hf Hf O O O O O O O O O O O O Hf Hf Hf O O Hf Hf Hf O Hf Hf O Hf Hf O O O O O Hf O O O Hf Hf O Hf O O O Hf O Hf O O O O O O O O Hf O O O O O O Hf Hf Hf O Hf O O O O O C O O C O Ag O C O C O O O C O Ag O O O C", "tags": "111000101110100101011000000101000111100011001001010100101011011010010101222211222112211111121122212121211122111121112212211112222212212122211122111111111111111111111", "positions_angstrom": [[9.202, 5.761, 11.323], [8.951, 5.133, 9.869], [4.2, 10.138, 9.808], [1.648, 9.165, 5.662], [3.771, 7.743, 5.284], [7.476, 1.032, 5.925], [2.614, 2.278, 12.085], [8.667, 5.42, 8.339], [6.356, 5.199, 11.847], [1.879, 0.866, 12.435], [6.03, 3.917, 10.886], [5.131, 8.196, 6.072], [10.208, 9.611, 12.403], [7.151, 5.95, 8.219], [3.136, 3.356, 7.228], [6.245, 6.702, 11.224], [9.757, 3.975, 6.316], [7.969, 5.138, 12.248], [4.71, 3.02, 7.2], [3.878, 2.236, 11.052], [1.74, 4.473, 9.321], [0.182, 9.459, 6.278], [2.316, 7.725, 5.981], [6.136, 0.165, 7.948], [9.752, 8.157, 5.941], [8.655, 4.036, 7.505], [6.038, 0.501, 6.388], [2.119, 9.179, 11.263], [9.465, 2.635, 5.511], [1.537, 4.57, 10.932], [4.958, 1.707, 6.262], [1.26, 6.576, 5.562], [10.224, 6.617, 6.126], [3.65, 8.964, 10.804], [0.759, 1.71, 15.87], [5.299, 2.578, 10.327], [5.555, 0.508, 17.232], [5.891, 5.716, 7.23], [1.317, 1.88, 8.529], [0.708, 3.971, 7.033], [5.802, 10.404, 9.51], [3.553, 4.825, 13.06], [0.189, 0.71, 8.688], [9.818, 6.382, 7.698], [7.515, 8.746, 12.557], [0.458, 9.828, 7.854], [9.933, 0.17, 5.563], [6.198, 1.223, 10.402], [9.016, 1.282, 6.279], [1.361, 3.042, 11.41], [6.062, 6.858, 6.056], [0.231, 0.362, 10.257], [9.345, 1.273, 7.9], [4.539, 5.926, 8.121], [3.608, 7.582, 9.953], [2.402, 7.455, 7.591], [9.229, 7.37, 11.301], [9.585, 5.311, 5.388], [0.948, 10.27, 11.603], [2.909, 5.16, 11.576], [4.741, 8.423, 7.642], [4.806, 8.766, 11.963], [9.144, 8.356, 12.636], [5.104, 2.772, 8.744], [6.345, 8.316, 11.505], [5.697, 9.625, 5.565], [1.774, 3.389, 8.098], [0.255, 5.322, 11.606], [5.662, 4.224, 6.63], [5.196, 5.065, 13.012], [3.788, 7.325, 8.398], [6.601, 9.11, 10.093], [4.419, 4.528, 24.276], [7.919, 9.781, 24.294], [6.169, 1.864, 23.179], [7.919, 0.749, 22.901], [2.776, 7.39, 21.038], [7.971, 2.171, 19.07], [6.171, 8.486, 24.663], [4.42, 3.275, 22.691], [7.923, 8.53, 22.708], [9.674, 9.936, 20.912], [6.131, 9.942, 20.703], [6.167, 5.676, 24.708], [6.166, 0.43, 24.715], [0.849, 10.16, 19.031], [6.236, 2.157, 20.998], [2.814, 6.156, 19.358], [4.429, 8.746, 20.591], [6.184, 6.101, 19.417], [4.366, 10.058, 18.818], [4.419, 0.748, 22.894], [9.541, 6.215, 19.323], [0.932, 3.499, 20.58], [4.418, 9.783, 24.291], [0.919, 0.749, 22.894], [0.919, 4.53, 24.281], [7.93, 3.559, 20.554], [4.421, 8.528, 22.707], [6.313, 0.932, 19.305], [7.918, 4.528, 24.279], [4.492, 4.925, 19.027], [2.669, 0.432, 24.712], [2.377, 3.253, 16.478], [6.149, 7.393, 21.03], [7.867, 4.961, 19.015], [2.671, 7.118, 23.188], [9.666, 3.236, 24.654], [0.889, 2.15, 19.068], [2.816, 5.748, 14.128], [4.438, 3.504, 20.559], [0.916, 8.774, 20.598], [9.672, 8.489, 24.664], [7.926, 8.817, 20.589], [9.751, 4.687, 20.67], [9.682, 2.153, 21.042], [7.92, 6.004, 22.896], [9.668, 1.867, 23.183], [4.46, 7.419, 19.039], [9.67, 7.12, 23.189], [2.671, 5.677, 24.709], [1.048, 4.84, 18.687], [4.416, 2.037, 19.201], [9.602, 7.414, 21.035], [2.601, 2.13, 21.022], [2.67, 3.237, 24.646], [0.914, 3.276, 22.697], [9.67, 0.432, 24.715], [2.669, 1.866, 23.177], [7.918, 3.277, 22.694], [6.179, 4.673, 20.865], [9.669, 5.677, 24.709], [0.921, 6.001, 22.895], [9.528, 7.58, 13.959], [0.919, 8.527, 22.707], [9.68, 0.845, 19.465], [0.919, 9.783, 24.29], [6.17, 7.119, 23.187], [6.168, 3.234, 24.648], [2.552, 0.889, 19.337], [3.27, 0.515, 17.187], [4.979, 4.592, 16.008], [4.42, 6.002, 22.89], [2.669, 8.489, 24.661], [0.928, 7.282, 19.291], [5.804, 3.779, 15.948], [2.63, 4.655, 20.727], [2.71, 9.918, 20.741], [9.553, 3.329, 14.005], [2.105, 6.093, 17.243], [0.886, 6.664, 14.04], [6.692, 6.583, 16.913], [6.375, 7.452, 16.21], [7.908, 7.446, 19.114], [1.576, 2.482, 16.157], [6.639, 2.979, 15.901], [10.328, 5.969, 17.226], [9.038, 2.483, 13.411], [4.403, 0.187, 17.616], [6.002, 8.301, 15.522], [3.338, 7.281, 15.54], [10.078, 4.174, 14.609], [3.185, 3.211, 13.314], [8.009, 10.201, 19.017], [0.972, 5.63, 17.604]]}, "structure_after_r2SCAN": {"cell_angstrom": [10.5, 10.5, 30.0], "elements": "Si O O O O O Si Si Si O O Si O O O O Si O Si O O Si Si O O O Si O O Si O O Si Si O Si O Si O O Si Si Si O O O O O Si O O O O O O O O O Si O O O Si O Si O Si O O O Si O Hf Hf Hf O O O O O O O O O O O O Hf Hf Hf O O Hf Hf Hf O Hf Hf O Hf Hf O O O O O Hf O O O Hf Hf O Hf O O O Hf O Hf O O O O O O O O Hf O O O O O O Hf Hf Hf O Hf O O O O O C O O C O Ag O C O C O O O C O Ag O O O C", "tags": "111000101110100101011000000101000111100011001001010100101011011010010101222211222112211111121122212121211122111121112212211112222212212122211122111111111111111111111", "positions_angstrom": [[9.282, 5.718, 11.327], [8.969, 5.139, 9.866], [4.286, 10.127, 9.876], [1.648, 9.165, 5.662], [3.771, 7.743, 5.284], [7.476, 1.032, 5.925], [2.73, 2.261, 12.105], [8.667, 5.42, 8.339], [6.454, 5.168, 11.82], [1.974, 0.854, 12.451], [6.142, 3.91, 10.835], [5.131, 8.196, 6.072], [10.31, 9.58, 12.42], [7.151, 5.95, 8.219], [3.136, 3.356, 7.228], [6.35, 6.678, 11.19], [9.757, 3.975, 6.316], [8.048, 5.121, 12.259], [4.71, 3.02, 7.2], [4.013, 2.209, 11.103], [1.782, 4.472, 9.32], [0.182, 9.459, 6.278], [2.316, 7.725, 5.981], [6.136, 0.165, 7.948], [9.752, 8.157, 5.941], [8.655, 4.036, 7.505], [6.038, 0.501, 6.388], [2.212, 9.166, 11.315], [9.465, 2.635, 5.511], [1.615, 4.538, 10.935], [4.958, 1.707, 6.262], [1.26, 6.576, 5.562], [10.224, 6.617, 6.126], [3.726, 8.937, 10.832], [2.03, 2.2, 16.518], [5.39, 2.572, 10.311], [8.24, 1.389, 17.071], [5.891, 5.716, 7.23], [1.317, 1.88, 8.529], [0.708, 3.971, 7.033], [5.871, 10.404, 9.515], [3.64, 4.826, 13.075], [0.189, 0.71, 8.688], [9.818, 6.382, 7.698], [7.635, 8.707, 12.529], [0.458, 9.828, 7.854], [9.933, 0.17, 5.563], [6.306, 1.227, 10.368], [9.016, 1.282, 6.279], [1.496, 2.997, 11.378], [6.062, 6.858, 6.056], [0.305, 0.334, 10.259], [9.345, 1.273, 7.9], [4.539, 5.926, 8.121], [3.663, 7.572, 9.966], [2.402, 7.455, 7.591], [9.36, 7.327, 11.328], [9.585, 5.311, 5.388], [1.029, 10.267, 11.615], [2.968, 5.151, 11.596], [4.741, 8.423, 7.642], [4.914, 8.699, 12.003], [9.272, 8.312, 12.654], [5.104, 2.772, 8.744], [6.479, 8.278, 11.475], [5.697, 9.625, 5.565], [1.774, 3.389, 8.098], [0.304, 5.223, 11.6], [5.662, 4.224, 6.63], [5.292, 5.04, 12.966], [3.788, 7.325, 8.398], [6.671, 9.1, 10.08], [7.097, 5.44, 24.058], [10.597, 10.693, 24.076], [8.846, 2.776, 22.961], [10.597, 1.661, 22.683], [5.423, 8.288, 20.812], [10.641, 3.072, 18.845], [8.848, 9.398, 24.445], [7.098, 4.187, 22.473], [10.6, 9.442, 22.49], [12.354, 10.823, 20.683], [8.772, 10.841, 20.456], [8.844, 6.588, 24.49], [8.843, 1.342, 24.497], [3.537, 11.021, 18.807], [8.934, 3.057, 20.792], [5.471, 7.046, 19.113], [7.086, 9.64, 20.366], [8.824, 6.986, 19.181], [6.911, 10.903, 18.539], [7.097, 1.66, 22.676], [12.157, 7.123, 19.075], [3.622, 4.394, 20.354], [7.096, 10.694, 24.072], [3.596, 1.661, 22.676], [3.596, 5.442, 24.063], [10.605, 4.452, 20.328], [7.099, 9.44, 22.489], [9.005, 1.839, 19.086], [10.595, 5.44, 24.061], [7.141, 5.797, 18.816], [5.346, 1.344, 24.494], [3.724, 3.822, 16.205], [8.828, 8.295, 20.813], [10.51, 5.853, 18.797], [5.348, 8.03, 22.97], [12.343, 4.148, 24.436], [3.561, 3.014, 18.876], [3.076, 5.836, 14.171], [7.102, 4.406, 20.35], [3.588, 9.644, 20.366], [12.35, 9.4, 24.446], [10.582, 9.71, 20.366], [12.452, 5.577, 20.371], [12.348, 3.05, 20.82], [10.597, 6.916, 22.678], [12.346, 2.779, 22.965], [7.118, 8.301, 18.843], [12.348, 8.031, 22.971], [5.348, 6.589, 24.491], [3.973, 5.613, 18.392], [7.11, 2.91, 19.024], [12.253, 8.314, 20.812], [5.285, 3.037, 20.803], [5.348, 4.149, 24.428], [3.592, 4.188, 22.479], [12.348, 1.344, 24.497], [5.347, 2.777, 22.959], [10.596, 4.188, 22.476], [8.844, 5.565, 20.646], [12.346, 6.589, 24.491], [3.598, 6.913, 22.677], [9.65, 7.549, 13.988], [3.597, 9.439, 22.489], [12.357, 1.721, 19.225], [3.597, 10.695, 24.072], [8.847, 8.031, 22.969], [8.845, 4.146, 24.43], [5.227, 1.773, 19.121], [5.966, 1.587, 16.969], [6.44, 5.066, 16.049], [7.098, 6.913, 22.672], [5.347, 9.401, 24.443], [3.574, 8.119, 19.068], [7.266, 4.362, 15.599], [5.298, 5.573, 20.538], [5.379, 10.815, 20.545], [10.18, 2.905, 13.628], [4.666, 7.032, 16.887], [1.103, 6.701, 14.176], [8.745, 7.085, 16.724], [8.008, 7.662, 16.003], [10.547, 8.35, 18.871], [2.877, 3.018, 16.338], [8.103, 3.676, 15.156], [12.939, 6.634, 17.13], [9.521, 2.186, 13.0], [7.051, 1.121, 17.406], [7.23, 8.259, 15.37], [4.505, 7.521, 14.151], [10.857, 3.622, 14.247], [3.27, 3.215, 13.328], [10.678, 11.091, 18.812], [3.674, 6.421, 17.37]]}, "run_times": ["melt and quench of 2 cells with the learned potential PET-MAD, 64 runs (165 atoms): 2,186 to 5,695 s each on 4 vCPUs (AMD EPYC, Intel Xeon).", "r²SCAN relaxation, 126 runs (165 atoms): 220 to 1,682 s each on 16 vCPUs (AMD EPYC, Intel Xeon).", "HSE06 single point, 4 runs (165 atoms): 579 to 944 s each on 16 vCPUs (AMD EPYC, Intel Xeon)."]}